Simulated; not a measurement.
{"film": "amorphous In–Ga–Zn oxide (In:Ga:Zn = 5:1:6)", "defect": "none", "method": "Plane-wave PAW DFT in VASP 6.6.1, with the potentials In_d, Ga_d_GW, Zn, O and H, at 450 eV, in a periodic amorphous cell of about 72 metal atoms, made self-consistent at the one k-point (¼, ¼, ¼). Each run begins with a rough one in PBEsol, which in a charged cell gives a BRMIX warning, as it starts from neutral atoms. Every run is a single point at a structure that r²SCAN relaxed in our DFT code, in a cell that a learned potential had quenched. r²SCAN and LAK are meta-GGAs, and HSE06 is a screened hybrid. A shift is a core electron's binding energy, as XPS sees it, less its element's mean in the perfect cell. An initial-state shift has no hole, and is that of the depth of r²SCAN's 1s level, for the metals too. A shift with the hole comes from the cost in total energy of taking an electron from one atom's O 1s, In 3d, Ga 2p or Zn 2p shell and out of the cell, while the valence electrons relax, without spin, and the atoms and the other core electrons are held. That cost less the 1s level's depth is set against its mean over eight O, or two atoms of that metal, drawn at random from the perfect cell, and the difference is added to the initial-state shift. So a cell's drawn atoms of one element have the same mean shift in every method, and the methods' agreement on the metals is partly by construction. The crystals were relaxed in r²SCAN in VASP, and then run likewise. In, Ga and Zn count as bonded to O within 2.65, 2.35 and 2.5 Å, and to H within 2.45, 2.2 and 2.25, and H to O within 1.3.", "film's_making": "The film is modelled by 7 cubic, periodic and stoichiometric cells of 162 atoms, with no surface and no hydrogen of their own. A learned potential cooled each from a melt, at 10 K/ps from 1,900 to 700 K, at no pressure. 1 more of this film's cells was dropped for beginning to crystallise. r²SCAN relaxed the cells to zero pressure, though a cube keeps a shear stress of about 1 GPa, and aged them: it put a vacancy (neutral, and +2) or a proton at each O, or a hydride beside each metal atom, relaxed, undid that and relaxed again, and kept any form that was over 0.04 eV lower with no O–O or metal–metal bond. A wider search can still find lower ones. A sputtered or ALD film isn't made so, and its structure may differ.", "known_errors": "An initial-state shift can have the wrong sign beside a defect: in our first 450 or so defects, r²SCAN's hole added 0.4 to 1.0 eV at a hydroxyl, and took 0.3 to 1.0 eV from a metal with trapped electrons, 0.2 ± 0.1 from a hydride's metal and 0.1 ± 0.2 from an O beside a vacancy. Beside a charged defect that was alone, with no free carriers, the shifts would be roughly 0.2 eV higher for each positive charge and lower for each negative one, which can be 100% of them, and that isn't added. The few drawn atoms leave the zero of the shifts with a hole unsure by about 0.04 eV, or 8% of a shift of 0.5 eV. In five defects' cells, a cutoff of 600 eV or four k-points moved r²SCAN's shifts by at most 0.01 eV, or 2% of their mean size. Between gases, such shifts were within about 5% of those of PySCF with all electrons, though each metal had only two or three gases. No larger cell was tried, and no second code has repeated a film.", "lab_check": "Against hydroxyls' measured O 1s shifts in eight crystalline hydroxides and oxyhydroxides, r²SCAN's were 14% (0.16 eV) off on average, mostly too small, which passes our bar of 25%. LAK's and HSE06's were 12% off. In amorphous InGaZnO₄, ZnGa₂O₄ and ZnAl₂O₄, seven separations of O 1s from a metal's line, less the same in that metal's own oxide, were 92% (0.23 eV) off in r²SCAN, which misses that bar, though the sources themselves scatter by 0.1 to 0.3 eV. The shifts of metal–metal bonds in GaSe and InSe had the right sign and were 33% too small, but are too few for a test. No shift at a vacancy or a hydride was checked.", "series": "XPS shifts: perfect cells of amorphous In–Ga–Zn oxide (In:Ga:Zn = 5:1:6)", "cell": {"name": "cell 1", "atoms": "In30 Ga6 Zn36 O90", "side_Å": 12.66, "film's_density_g/cm³": 6.14}, "atoms": [{"line": "In 3d of atom 4", "neighbours": "O at 2.09, 2.10, 2.13, 2.19 and 2.20 Å; nearest metal In at 3.00 Å", "initial-state_shift_in_r²SCAN_eV": 0.17, "shift_with_the_hole_eV": {"r²SCAN": 0.16, "LAK": 0.16, "HSE06": 0.18}}, {"line": "In 3d of atom 9", "neighbours": "O at 2.04, 2.08, 2.17, 2.17 and 2.27 Å; nearest metal Zn at 3.06 Å", "initial-state_shift_in_r²SCAN_eV": -0.01, "shift_with_the_hole_eV": {"r²SCAN": 0.0, "LAK": 0.0, "HSE06": -0.02}}, {"line": "Ga 2p of atom 32", "neighbours": "O at 1.83, 1.83, 1.85 and 1.91 Å; nearest metal Zn at 3.12 Å", "initial-state_shift_in_r²SCAN_eV": -0.17, "shift_with_the_hole_eV": {"r²SCAN": -0.14, "LAK": -0.16, "HSE06": -0.13}}, {"line": "Ga 2p of atom 33", "neighbours": "O at 1.82, 1.83, 1.87 and 1.89 Å; nearest metal Zn at 2.93 Å", "initial-state_shift_in_r²SCAN_eV": 0.19, "shift_with_the_hole_eV": {"r²SCAN": 0.16, "LAK": 0.18, "HSE06": 0.15}}, {"line": "Zn 2p of atom 61", "neighbours": "O at 1.98, 2.02, 2.03, 2.10 and 2.25 Å; nearest metal Zn at 2.92 Å", "initial-state_shift_in_r²SCAN_eV": -0.29, "shift_with_the_hole_eV": {"r²SCAN": -0.21, "LAK": -0.19, "HSE06": -0.23}}, {"line": "Zn 2p of atom 63", "neighbours": "O at 1.93, 1.96, 1.97 and 2.01 Å; nearest metal Zn at 2.73 Å", "initial-state_shift_in_r²SCAN_eV": -0.08, "shift_with_the_hole_eV": {"r²SCAN": -0.16, "LAK": -0.18, "HSE06": -0.14}}, {"line": "O 1s of atom 96", "neighbours_(and_how_many_O_each_metal_has)": "Zn at 2.05 Å (4 O), In at 2.08 Å (5 O), In at 2.17 Å (6 O), In at 2.18 Å (6 O)", "initial-state_shift_in_r²SCAN_eV": 0.0, "shift_with_the_hole_eV": {"r²SCAN": 0.0, "LAK": 0.01, "HSE06": 0.02}}, {"line": "O 1s of atom 98", "neighbours_(and_how_many_O_each_metal_has)": "Zn at 1.99 Å (4 O), Zn at 2.05 Å (4 O), In at 2.12 Å (5 O), In at 2.20 Å (6 O)", "initial-state_shift_in_r²SCAN_eV": 0.23, "shift_with_the_hole_eV": {"r²SCAN": 0.15, "LAK": 0.14, "HSE06": 0.16}}, {"line": "O 1s of atom 109", "neighbours_(and_how_many_O_each_metal_has)": "Zn at 1.96 Å (5 O), Zn at 2.05 Å (4 O), In at 2.16 Å (6 O), In at 2.24 Å (5 O)", "initial-state_shift_in_r²SCAN_eV": -0.12, "shift_with_the_hole_eV": {"r²SCAN": -0.19, "LAK": -0.19, "HSE06": -0.19}}, {"line": "O 1s of atom 120", "neighbours_(and_how_many_O_each_metal_has)": "Ga at 1.89 Å (4 O), Zn at 2.04 Å (4 O), In at 2.13 Å (6 O), In at 2.44 Å (6 O)", "initial-state_shift_in_r²SCAN_eV": 0.4, "shift_with_the_hole_eV": {"r²SCAN": 0.46, "LAK": 0.5, "HSE06": 0.48}}, {"line": "O 1s of atom 132", "neighbours_(and_how_many_O_each_metal_has)": "In at 2.13 Å (6 O), In at 2.17 Å (5 O), In at 2.18 Å (5 O), In at 2.23 Å (6 O)", "initial-state_shift_in_r²SCAN_eV": 0.12, "shift_with_the_hole_eV": {"r²SCAN": 0.07, "LAK": 0.09, "HSE06": 0.11}}, {"line": "O 1s of atom 133", "neighbours_(and_how_many_O_each_metal_has)": "Zn at 1.93 Å (4 O), Zn at 1.94 Å (5 O), Zn at 1.94 Å (4 O), Zn at 2.10 Å (5 O)", "initial-state_shift_in_r²SCAN_eV": -0.14, "shift_with_the_hole_eV": {"r²SCAN": -0.02, "LAK": -0.05, "HSE06": -0.07}}, {"line": "O 1s of atom 135", "neighbours_(and_how_many_O_each_metal_has)": "Zn at 1.91 Å (4 O), Zn at 1.95 Å (4 O), Zn at 1.96 Å (5 O), Zn at 2.34 Å (5 O)", "initial-state_shift_in_r²SCAN_eV": -0.48, "shift_with_the_hole_eV": {"r²SCAN": -0.47, "LAK": -0.49, "HSE06": -0.52}}, {"line": "O 1s of atom 143", "neighbours_(and_how_many_O_each_metal_has)": "In at 2.06 Å (6 O), In at 2.07 Å (5 O), Zn at 2.25 Å (5 O), In at 2.27 Å (6 O)", "initial-state_shift_in_r²SCAN_eV": -0.48, "shift_with_the_hole_eV": {"r²SCAN": -0.47, "LAK": -0.49, "HSE06": -0.46}}], "initial-state_shifts_of_all_its_atoms_in_r²SCAN_eV": {"In": {"atoms": 30, "standard_deviation": 0.25, "least": -0.52, "most": 0.34, "mean_by_neighbours,_where_three_or_more_have_them": {"the 13 with 5 O": 0.11, "the 15 with 6 O": -0.1}}, "Ga": {"atoms": 6, "standard_deviation": 0.27, "least": -0.49, "most": 0.32, "mean_by_neighbours,_where_three_or_more_have_them": {"the 5 with 4 O": -0.01}}, "Zn": {"atoms": 36, "standard_deviation": 0.28, "least": -0.52, "most": 0.65, "mean_by_neighbours,_where_three_or_more_have_them": {"the 23 with 4 O": 0.03, "the 11 with 5 O": -0.19}}, "O": {"atoms": 90, "standard_deviation": 0.33, "least": -0.67, "most": 1.07, "mean_by_neighbours,_where_three_or_more_have_them": {"the 4 with GaZn3": 0.57, "the 3 with In2Ga": 0.01, "the 4 with In2GaZn": 0.17, "the 6 with In2Zn": -0.28, "the 18 with In2Zn2": -0.05, "the 15 with In3Zn": -0.07, "the 6 with In4": -0.03, "the 4 with InGaZn": -0.05, "the 4 with InGaZn2": 0.4, "the 14 with InZn3": -0.04, "the 4 with Zn4": -0.12}}}, "mean_binding_energy_of_O_1s_less_a_metal_line's,_less_the_same_in_its_crystalline_oxide_eV": {"In 3d, against In₂O₃": {"r²SCAN": 0.01, "LAK": -0.01, "HSE06": -0.05}, "Ga 2p, against β-Ga₂O₃": {"r²SCAN": -0.52, "LAK": -0.52, "HSE06": -0.54}, "Zn 2p, against ZnO": {"r²SCAN": -0.48, "LAK": -0.47, "HSE06": -0.44}}, "mean_seconds_for_one_hole_on_16_vCPUs,_with_the_last_two_starting_from_r²SCAN's_orbitals": {"the start in PBEsol": 239, "r²SCAN": 385, "LAK": 462, "HSE06": 2440}, "run_times": ["r²SCAN ground state, with core levels and field gradients, in VASP (162 atoms): 756 s on 16 vCPUs (AMD EPYC).", "single points with a core hole in r²SCAN, then LAK, then HSE06, in VASP, 14 runs (162 atoms): 2,742 to 4,376 s each on 16 vCPUs (AMD EPYC, Intel Xeon).", "LAK ground state, with core levels and field gradients, in VASP (162 atoms): 500 s on 16 vCPUs (AMD EPYC).", "HSE06 ground state, with core levels and field gradients, in VASP (162 atoms): 3,027 s on 16 vCPUs (AMD EPYC)."]}